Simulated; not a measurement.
{"formula": "K2CuRhBr6", "space_group": "Fm-3m", "property": "effective masses", "method": {"name": "r²SCAN+rVV10 without spin–orbit coupling or phonons, as the bare bands' conductivity masses, averaged over each edge's carriers at 300 K", "program": "The DFT code and BoltzTraP2 26.3.1", "known_error": "We have no test on the edges of a gap that may lie between d levels, whose masses depend strongly on the functional."}, "notes": ["The distance to the next band is the least at one k-point, among the states within 0.1 eV of the edge.", "Spin–orbit coupling splits a degenerate valence top, and in our tests on nine cubic crystals made the holes' density-of-states mass 1.8 times lighter.", "The remaining notes are on the crystal's structure and ground state.", "r²SCAN binds monovalent Cu in halides too weakly against divalent Cu and the metal, by 0.3 to 0.5 eV for each Cu atom in our tests against measurement. So it makes the real CuCl, CuBr and CuI unstable, and halides with less Cu too stable.", "r²SCAN+rVV10 puts Cu's and Ag's filled d levels too high, so such a compound's gap is typically 1 to 2 eV too narrow, and can close."], "caution": "Some of these results are doubtful; see the notes after them.", "values": {"electron_mass_mₑ": 0.33, "electron_density_of_states_mass_mₑ": 0.74, "effective_density_of_conduction_states_at_300_K_per_cm3": 1.6e+19, "conduction_bottom_at": "X", "distance_to_the_next_conduction_band_eV": 2.12, "hole_mass_mₑ": 0.63, "hole_density_of_states_mass_mₑ": 5.7, "effective_density_of_valence_states_at_300_K_per_cm3": 3.4e+20, "valence_top_at": "L", "distance_to_the_next_valence_band_eV": 0.0}, "structure": {"cell": {"a": 10.188}, "sites": [["K", "8c", 0.25, 0.25, 0.25], ["Cu", "4a", 0, 0, 0], ["Rh", "4b", 0.5, 0.5, 0.5], ["Br", "24e", 0.2533, 0, 0]], "relaxed_in": "r²SCAN+rVV10", "starting_structure": "a calculated one from the Open Quantum Materials Database"}, "ground_state": {"method": "r²SCAN+rVV10", "program": "dft", "energy_above_hull_meV_per_atom": 47, "magnetic_order": "none"}, "notes_on_the_results": {"notes": ["Two bands meet at the valence top, to within 5 meV.", "The gap of these bands, 0.30 eV, is well under HSE06's with spin–orbit coupling, 0.96, but HSE06 can overstate the gaps of such compounds, so either may be the nearer."]}, "run_times": {"this_property": ["r²SCAN+rVV10 single point with band energies, 2 runs (10 atoms, 5×5×5 k-mesh): 7 s (bands at 16 k-points) and 10 s (bands at 1 k-point) on 4 vCPUs (Intel Xeon).", "r²SCAN+rVV10 single point with band energies, 5 runs (10 atoms, 5×5×5 k-mesh): from 5 s (bands at 84 k-points) to 20 s (bands at 320 k-points) on 16 vCPUs (Intel Xeon), summing to 70 s.", "BoltzTraP2, band interpolation and Boltzmann transport (10 atoms, 5 bands, 576 irreducible k-points): 11 s on 4 vCPUs (Intel Xeon).", "Together these used 21 vCPU-minutes."]}}